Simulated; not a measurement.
{"formula": "WO3", "space_group": "P6/mmm", "property": "vacancy", "of": {"defect": "O vacancy", "charge": 0}, "method": {"name": "r²SCAN supercell, relaxed in a fixed cell", "program": "dft", "known_error": "In 25 pure metals the vacancy's energy was 0.3 eV from the measured one on average and up to 1.1 eV off, and O's in twelve oxides 0.8 eV and up to 1.9; no alloy or metallic compound was checked, and of magnetic compounds only two oxides, whose O vacancies were 0.3 and 0.9 eV too high."}, "notes": ["Only the neutral defect was calculated, though in a crystal with a gap a charged one may cost less.", "An element's sites are numbered in the order in which the structure lists them.", "The values leave out spin–orbit coupling."], "caution": "The crystal's structure or ground state is in some doubt; see the notes after the results.", "structure": {"cell": {"a": 7.381, "c": 3.797}, "sites": [["W", "3f", 0.5, 0, 0], ["O", "3g", 0.5, 0, 0.5], ["O", "6l", 0.2142, 0.4284, 0]], "relaxed_in": "r²SCAN", "starting_structure": "a calculated one from the Materials Project"}, "values": {"formation_energy_with_its_atom_put_in_its_element_eV": null, "element_as": null, "change_of_net_moment_muB": null}, "ground_state": {"method": "r²SCAN", "program": "dft", "energy_above_hull_meV_per_atom": 48, "magnetic_order": "none"}, "notes_on_the_results": {"notes": ["Its energy isn't settled. The crystal itself has a lower form, into which the defect lets it relax. With the atom put back, the supercell of 72 atoms relaxes to 27 meV per atom under the crystal, or 1.91 eV in all. There W has moved furthest, by 0.24 Å, and to within 0.1 Å the space group is P6_3/mcm. In a supercell of 72 atoms that repeats every 10.6 Å, the calculation gave 2.00 eV for the vacancy on O1, against O₂ molecules. That is after 1.14 eV was taken off, by an estimate, for electrons or holes that crowd the bands. The vacancy is set against the supercell relaxed without it, which lies 1.91 eV under the undistorted crystal. A lone vacancy's energy in this crystal may be very different, so nothing here counts as a value. A learned potential (PET-OMat) finds the crystal itself ready to distort, as DFT does, so DFT started from the undistorted crystal. Other minima weren't looked for, and one may be lower.", "The remaining notes are on the crystal's structure and ground state.", "The crystal lies 48 meV per atom above another structure of this formula, a measured one (COD 2106293) in space group P-1.", "At its size, the gap in r²SCAN is typically 20 to 40% too narrow, by our tests, and can be under half the real one."]}, "run_times": {"this_property": ["The learned potential PET-OMat, relaxations of a supercell with a vacancy (71 atoms, 2 defect positions): 74 s on 16 vCPUs (Intel Xeon).", "r²SCAN relaxation in a fixed cell, 3 runs (9 k-points): from 25 s (72 atoms, 8 steps) to 51 s (71 atoms, 10 steps) on 16 vCPUs (AMD EPYC), summing to 1.9 min.", "r²SCAN single point, 6 runs: from 23 s (71 atoms, 9 k-points, spin-polarised) to 44 s (71 atoms, 50 k-points) on 16 vCPUs (AMD EPYC), summing to 3.6 min.", "r²SCAN single point, 2 runs (12 atoms): 5 s (54 k-points) and 10 s (300 k-points) on 4 vCPUs (AMD EPYC).", "Together these used 1.8 vCPU-hours.", "Its runs, timed or not, include those on the perfect crystal, but not any shared ones behind its element's energy."]}}